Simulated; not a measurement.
{"formula": "V4GaSnN2", "space_group": "P-6m2", "property": "Bader charges", "method": {"name": "r²SCAN, with Bader's analysis of the density", "program": "our DFT code", "known_error": "In our tests on over 100 crystals, our DFT code's and VASP's mean charges of an element differed by 0.01 e in the median, and by about 0.3 e at most, in perchlorates, where our DFT code's match a calculation with all the electrons."}, "notes": ["A Bader charge is not an oxidation state: in a salt it's usually smaller, and in an alloy it also counts how the atoms share the space.", "Our own script averages the atoms' charges, and gives any maximum of the density on a bond between two like atoms of a non-metal or metalloid to those atoms.", "Electrons between the atoms, as in an electride, count as an atom's unless the density has a maximum there.", "The values leave out spin–orbit coupling.", "The remaining notes are on the crystal's structure and ground state.", "r²SCAN can give a metal moments that are too large, or that the real one lacks, and can choose the wrong order."], "values": {"mean_charges_e": {"V": 1.23, "Ga": -0.73, "Sn": -0.65, "N": -1.77}, "mean_basin_volumes_Å3": {"V": 9.8, "Ga": 19.6, "Sn": 22.8, "N": 10.4}}, "structure": {"cell": {"a": 3.06, "c": 12.647}, "sites": [["V", "2g", 0, 0, 0.3206], ["V", "2h", "1/3", "2/3", 0.1631], ["Ga", "1a", 0, 0, 0], ["Sn", "1d", "1/3", "2/3", 0.5], ["N", "2i", "2/3", "1/3", 0.2433]], "relaxed_in": "r²SCAN", "starting_structure": "a calculated one from the Open Quantum Materials Database"}, "ground_state": {"method": "r²SCAN", "program": "our DFT code", "energy_above_hull_meV_per_atom": 89, "magnetic_order": "antiferromagnetic"}, "run_times": {"this_property": ["Our DFT code, r²SCAN single point with Bader charges (16 atoms, 512 k-points, spin-polarised): 43 s on 16 vCPUs (AMD EPYC)."]}}